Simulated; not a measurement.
{"material": "amorphous SiO₂/largely crystalline HfO₂ with an oxide layer of 75% Al and 25% Ag", "family": "dipole layers between amorphous silica and largely crystalline hafnia", "design": {"dopant": "Al", "codopant": "Ag", "share": 25}, "added_cations_1e14_per_cm2": {"Ag": 1.81, "Al": 5.44}, "method": "Learned potentials made this structure. NEP89 quenched the two films, and PET-MAD relaxed them, and then, with every mass set to 25 u, melted the middle of the stack at 5000 K, held it at 3200 K for 4.5 ps, cooled it to 1400 K in 9 ps and then to 100 K, and relaxed it. r²SCAN at 500 eV (PAW, Γ point, dipole correction) then relaxed it for up to 12 steps, towards 0.12 eV/Å. Atoms tagged 0 stayed where the potentials put them, and those tagged 2 moved as one body. The undoped stacks' and crystalline oxides' values were calculated beforehand in the DFT code, with the same PAW files. A threshold shift is the vacuum step of a blank, which is the same stack with a layer of HfO₂, less this stack's.", "check_against_measurements": "This method missed its check: for six elements, differences between mean shifts were 0.32 V off, where 0.25 was allowed and predicting no change gives 0.44. That supports a large change's direction, and not its size. The other quantities are unchecked. No measured shift was compared for Ag. Measured with Al alone, in other stacks: +40 mV for each 10¹⁴/cm² (Suarez-Segovia et al., IEEE Electron Device Letters), and +0.12 V for 0.56 nm of its oxide (Zheng et al., IEEE Transactions on Electron Devices, 2022).", "limits": "There is no silicon channel, gate metal or fixed charge, and the layer was put at the interface by hand. The potentials have no explicit long-range electrostatics. PET-MAD's energies favour large dipoles more than r²SCAN's do, so it probably exaggerates differences between layers. The slab's free faces can set its gap. The melt's height is fixed by an assumed volume for each oxide, which the added thickness mostly repeats.", "note": "This is one small glass. Its step scatters from glass to glass by 0.6 to 1.2 V, depending on the layer, so only the mean of many is a prediction. A state's shares are as the DFT code divides it among the atoms, and another division would give other shares.", "zero_of_the_shifts": "The blank only adds HfO₂ to HfO₂, which should shift nothing, yet its vacuum step lies 0.26 ± 0.05 V from that of the stack with no layer, for an unknown cause. So the zero of these shifts is unsure by about that much, and those from the blank were mostly more negative than the measured ones.", "threshold_shift_of_all_cells_V": {"mean": -0.353, "standard_error": 0.078, "cells": 125, "mean_from_the_stack_with_no_layer": -0.095}, "r2SCAN": {"vacuum_step_hafnia_less_silica_eV": 0.587, "slab_gap_eV": 3.523, "highest_filled_state_shares": {"Si": 0.02, "O": 0.6, "Hf": 0.0, "Al": 0.01, "Ag": 0.37}, "lowest_empty_state_shares": {"Si": 0.1, "O": 0.52, "Hf": 0.01, "Al": 0.01, "Ag": 0.36}, "threshold_shift_V": -0.984, "largest_force_left_eV_per_angstrom": 0.055, "dopants": {"Ag": {"effective_coordination_number": 5.08, "oxygen_bond_angstrom": 2.508, "share_of_its_oxygens_on_Si": 1.0, "share_of_its_oxygens_on_Hf": 0.08}, "Al": {"effective_coordination_number": 4.48, "oxygen_bond_angstrom": 1.804, "share_of_its_oxygens_on_Si": 0.48, "share_of_its_oxygens_on_Hf": 0.57}}, "Si_O_Si_bridges": 41, "oxygens_on_one_Si": 14, "O_O_bonds": 0}, "structure_from_the_learned_potentials": {"cell_angstrom": [10.5, 10.5, 29.0], "elements": "Si O O Si Si Si Si O O Si Si O Si O O O O O O Si O O Si O O O O Si O Si O Si O O O O O O Si O O O Si O Si O Si Si O Si O Si Si O O Si O O O O O O O Si O Si O O O O O O O O O O Hf O O O O O O Hf Hf O Hf Hf Hf Hf O Hf O O Hf Hf Hf O O O O O O Hf Hf O O O O O O O Hf O O Hf O O O O O Hf O Hf O O O O O O O Hf O Hf O Hf Hf O O O Hf O Hf Hf O O Al Al Al Al O O O Ag Al O Al O Ag O O O", "tags": "111001111100101010001101100110101000101010111000011100101001101101110101111211211211111112111211211121221121112122111221211122121221121121112211111111111111111111", "positions_angstrom": [[9.394, 1.176, 13.79], [1.613, 4.789, 13.75], [3.296, 8.558, 11.783], [3.596, 3.694, 6.478], [5.059, 10.08, 8.298], [6.644, 3.862, 12.253], [0.612, 5.624, 12.886], [9.579, 0.718, 12.216], [9.663, 2.778, 13.89], [1.862, 8.61, 12.475], [6.963, 6.134, 8.065], [6.933, 4.547, 8.356], [0.152, 0.378, 11.046], [4.485, 0.013, 5.087], [5.57, 2.714, 12.526], [4.47, 0.942, 7.602], [0.991, 1.718, 10.813], [0.477, 1.61, 7.745], [4.698, 9.013, 7.15], [1.615, 8.083, 6.937], [1.022, 7.212, 15.07], [10.495, 6.022, 9.151], [4.222, 6.594, 6.431], [9.243, 3.898, 9.493], [7.627, 3.269, 11.074], [10.227, 4.294, 7.087], [6.672, 10.283, 8.464], [4.694, 9.224, 11.318], [4.151, 5.554, 13.354], [5.058, 1.201, 6.084], [7.458, 4.19, 13.664], [3.952, 9.093, 5.686], [9.969, 10.472, 9.6], [4.401, 7.62, 5.15], [2.312, 8.982, 5.728], [0.42, 6.954, 6.864], [1.051, 7.149, 12.426], [8.428, 6.353, 7.363], [4.468, 2.597, 9.01], [5.656, 6.439, 7.173], [0.904, 9.513, 11.486], [4.059, 3.789, 8.025], [2.536, 2.106, 11.186], [3.315, 1.839, 9.745], [7.608, 3.39, 9.384], [4.502, 2.638, 5.634], [7.608, 0.792, 7.565], [0.862, 3.185, 7.562], [8.03, 2.126, 8.437], [6.735, 6.779, 11.134], [10.26, 0.347, 14.924], [0.144, 4.531, 9.899], [9.959, 5.845, 7.603], [2.048, 3.235, 6.462], [8.091, 7.113, 11.988], [10.395, 0.1, 7.999], [7.027, 6.892, 9.51], [1.39, 3.783, 8.989], [3.802, 5.15, 5.83], [4.479, 9.677, 9.722], [5.299, 10.437, 12.176], [8.996, 0.065, 7.136], [9.589, 5.575, 13.83], [1.585, 6.15, 16.091], [0.916, 9.347, 7.738], [8.857, 4.066, 14.483], [5.918, 2.568, 9.53], [5.704, 7.97, 11.396], [6.688, 1.162, 6.249], [0.276, 4.872, 11.465], [2.917, 7.122, 7.346], [6.224, 5.306, 11.571], [3.699, 7.797, 20.535], [3.413, 3.249, 16.998], [7.868, 0.693, 14.116], [6.734, 0.365, 23.913], [7.462, 2.444, 17.543], [7.392, 7.787, 14.913], [8.664, 6.142, 22.272], [1.363, 3.626, 19.256], [3.939, 0.313, 19.843], [9.928, 4.101, 21.531], [5.554, 6.509, 18.238], [8.156, 9.718, 15.433], [3.524, 9.646, 15.789], [9.759, 8.898, 16.506], [2.783, 1.836, 18.383], [7.262, 6.019, 19.103], [0.127, 2.446, 20.546], [5.262, 5.942, 22.782], [9.019, 7.517, 20.09], [5.593, 2.244, 20.863], [6.393, 1.398, 18.868], [3.575, 9.533, 22.74], [5.617, 9.969, 18.905], [10.352, 6.037, 20.953], [7.601, 7.72, 21.566], [4.105, 2.881, 19.566], [5.664, 5.644, 15.863], [4.599, 8.016, 15.184], [6.647, 4.943, 23.756], [6.59, 9.55, 16.9], [0.367, 7.643, 22.036], [5.494, 9.984, 22.722], [2.987, 7.322, 18.79], [1.079, 7.868, 19.672], [7.408, 2.808, 21.823], [6.437, 6.072, 20.968], [0.757, 4.8, 16.219], [3.447, 5.368, 18.947], [1.986, 2.605, 21.657], [3.198, 5.922, 16.165], [2.739, 0.677, 21.485], [6.06, 8.012, 22.892], [9.727, 5.502, 18.898], [9.988, 7.689, 18.199], [6.601, 8.568, 19.863], [6.38, 0.397, 21.105], [4.62, 4.229, 21.759], [5.845, 2.827, 16.437], [3.508, 6.673, 23.284], [2.943, 4.241, 20.67], [1.309, 6.922, 17.532], [10.46, 0.324, 17.285], [8.543, 9.399, 22.184], [9.887, 0.933, 21.627], [4.542, 0.541, 14.767], [8.899, 2.529, 23.862], [8.549, 0.856, 16.834], [1.835, 5.768, 21.25], [4.455, 1.419, 22.309], [10.497, 3.868, 17.716], [9.911, 9.703, 18.914], [8.177, 1.058, 22.743], [4.178, 8.689, 17.725], [10.24, 9.361, 20.948], [8.301, 4.184, 22.957], [9.281, 2.6, 18.861], [1.392, 0.964, 19.684], [6.704, 4.194, 18.523], [2.458, 7.8, 22.04], [1.453, 9.732, 21.788], [4.834, 4.609, 17.425], [6.162, 7.576, 16.582], [3.001, 1.059, 12.278], [3.722, 2.791, 14.28], [4.349, 6.284, 14.831], [0.526, 8.946, 15.017], [8.58, 7.236, 13.681], [4.508, 1.371, 13.142], [8.755, 3.839, 16.124], [3.866, 0.754, 17.098], [9.539, 8.653, 13.974], [7.194, 0.884, 11.426], [3.182, 4.132, 13.257], [2.836, 3.605, 11.609], [4.303, 2.113, 15.806], [8.017, 7.114, 17.575], [9.822, 7.824, 10.493], [1.594, 9.761, 16.457], [0.97, 2.041, 17.231], [2.01, 9.253, 13.961]]}, "structure_after_r2SCAN": {"cell_angstrom": [10.5, 10.5, 29.0], "elements": "Si O O Si Si Si Si O O Si Si O Si O O O O O O Si O O Si O O O O Si O Si O Si O O O O O O Si O O O Si O Si O Si Si O Si O Si Si O O Si O O O O O O O Si O Si O O O O O O O O O O Hf O O O O O O Hf Hf O Hf Hf Hf Hf O Hf O O Hf Hf Hf O O O O O O Hf Hf O O O O O O O Hf O O Hf O O O O O Hf O Hf O O O O O O O Hf O Hf O Hf Hf O O O Hf O Hf Hf O O Al Al Al Al O O O Ag Al O Al O Ag O O O", "tags": "111001111100101010001101100110101000101010111000011100101001101101110101111211211211111112111211211121221121112122111221211122121221121121112211111111111111111111", "positions_angstrom": [[9.247, 1.239, 13.666], [1.542, 4.872, 13.667], [3.178, 8.55, 11.695], [3.596, 3.694, 6.478], [5.059, 10.08, 8.298], [6.532, 3.855, 12.14], [0.493, 5.667, 12.821], [9.468, 0.78, 12.104], [9.52, 2.839, 13.765], [1.74, 8.622, 12.374], [6.963, 6.134, 8.065], [6.933, 4.547, 8.356], [0.059, 0.406, 10.981], [4.485, 0.013, 5.087], [5.478, 2.685, 12.381], [4.47, 0.942, 7.602], [0.909, 1.729, 10.706], [0.477, 1.61, 7.745], [4.698, 9.013, 7.15], [1.615, 8.083, 6.937], [0.772, 7.249, 14.89], [10.49, 6.025, 9.146], [4.222, 6.594, 6.431], [9.227, 3.904, 9.463], [7.598, 3.268, 11.039], [10.227, 4.294, 7.087], [6.672, 10.283, 8.464], [4.599, 9.199, 11.279], [4.056, 5.576, 13.165], [5.058, 1.201, 6.084], [7.301, 4.24, 13.55], [3.952, 9.093, 5.686], [9.886, 10.464, 9.555], [4.401, 7.62, 5.15], [2.312, 8.982, 5.728], [0.42, 6.954, 6.864], [0.92, 7.173, 12.288], [8.428, 6.353, 7.363], [4.451, 2.559, 8.968], [5.656, 6.439, 7.173], [0.801, 9.543, 11.407], [4.059, 3.789, 8.025], [2.452, 2.101, 11.077], [3.266, 1.814, 9.666], [7.603, 3.39, 9.366], [4.502, 2.638, 5.634], [7.608, 0.792, 7.565], [0.862, 3.185, 7.562], [8.03, 2.126, 8.437], [6.621, 6.756, 11.067], [10.107, 0.402, 14.783], [0.125, 4.53, 9.877], [9.959, 5.845, 7.603], [2.048, 3.235, 6.462], [7.972, 7.071, 11.914], [10.395, 0.1, 7.999], [6.983, 6.938, 9.47], [1.39, 3.783, 8.989], [3.802, 5.15, 5.83], [4.43, 9.669, 9.69], [5.209, 10.409, 12.128], [8.996, 0.065, 7.136], [9.458, 5.605, 13.724], [1.372, 6.17, 15.881], [0.916, 9.347, 7.738], [8.703, 4.118, 14.35], [5.9, 2.531, 9.485], [5.578, 7.925, 11.353], [6.688, 1.162, 6.249], [0.182, 4.849, 11.445], [2.917, 7.122, 7.346], [6.101, 5.265, 11.399], [3.462, 7.842, 20.306], [3.212, 3.299, 16.783], [7.712, 0.772, 13.949], [6.492, 0.426, 23.685], [7.259, 2.482, 17.369], [7.231, 7.816, 14.762], [8.422, 6.202, 22.045], [1.14, 3.684, 19.043], [3.698, 0.372, 19.624], [9.686, 4.162, 21.304], [5.347, 6.537, 18.037], [7.945, 9.782, 15.27], [3.331, 9.672, 15.626], [9.546, 8.956, 16.322], [2.553, 1.901, 18.162], [7.048, 6.054, 18.908], [-0.11, 2.508, 20.34], [5.019, 6.002, 22.555], [8.782, 7.571, 19.872], [5.349, 2.317, 20.648], [6.16, 1.452, 18.658], [3.332, 9.594, 22.513], [5.377, 10.034, 18.712], [10.108, 6.095, 20.742], [7.358, 7.78, 21.339], [3.869, 2.937, 19.35], [5.467, 5.689, 15.677], [4.416, 8.065, 14.982], [6.404, 5.004, 23.529], [6.365, 9.599, 16.708], [0.124, 7.703, 21.809], [5.252, 10.045, 22.495], [2.759, 7.356, 18.566], [0.848, 7.925, 19.451], [7.166, 2.869, 21.595], [6.206, 6.116, 20.75], [0.542, 4.82, 15.996], [3.23, 5.412, 18.728], [1.744, 2.665, 21.43], [2.99, 5.988, 15.951], [2.496, 0.737, 21.258], [5.817, 8.073, 22.665], [9.5, 5.548, 18.692], [9.769, 7.736, 17.996], [6.36, 8.615, 19.634], [6.137, 0.458, 20.878], [4.378, 4.289, 21.532], [5.656, 2.872, 16.251], [3.265, 6.734, 23.057], [2.701, 4.303, 20.446], [1.076, 6.918, 17.329], [10.261, 0.387, 17.131], [8.3, 9.46, 21.956], [9.644, 0.994, 21.4], [4.402, 0.56, 14.633], [8.656, 2.589, 23.634], [8.346, 0.898, 16.648], [1.592, 5.828, 21.022], [4.212, 1.48, 22.081], [10.278, 3.926, 17.514], [9.668, 9.748, 18.72], [7.934, 1.118, 22.516], [3.951, 8.733, 17.528], [9.999, 9.418, 20.738], [8.058, 4.245, 22.73], [9.068, 2.645, 18.655], [1.151, 1.026, 19.447], [6.496, 4.223, 18.346], [2.215, 7.861, 21.813], [1.21, 9.792, 21.561], [4.64, 4.645, 17.23], [5.981, 7.616, 16.405], [2.912, 1.036, 12.151], [3.596, 2.806, 14.1], [4.172, 6.338, 14.638], [0.329, 9.008, 14.88], [8.452, 7.278, 13.582], [4.407, 1.377, 13.022], [8.554, 3.896, 15.98], [3.66, 0.805, 16.917], [9.362, 8.734, 13.798], [7.099, 0.829, 11.317], [3.074, 4.168, 13.116], [2.723, 3.604, 11.495], [4.126, 2.137, 15.642], [7.813, 7.153, 17.377], [9.653, 7.859, 10.43], [1.393, 9.792, 16.321], [0.753, 2.106, 17.013], [1.861, 9.27, 13.858]]}, "run_times": ["melt and quench of 2 cells with the learned potential PET-MAD, 64 runs (162 atoms): 2,179 to 6,500 s each on 4 vCPUs (AMD EPYC, Intel Xeon).", "r²SCAN relaxation, 127 runs (162 atoms): 92 to 948 s each on 16 vCPUs (AMD EPYC, Intel Xeon).", "HSE06 single point, 4 runs (162 atoms): 328 to 1,134 s each on 16 vCPUs (AMD EPYC, Intel Xeon)."]}